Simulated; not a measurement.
{"property": "segregation of a dopant, solute or vacancy to a planar fault", "host": "Ru", "host_structure": "hcp", "fault": "I2 stacking fault on (0 0 0 1)", "guest": "Rh on a site of Ru", "series": ["Guests on sites of Ru at the I2 stacking fault on (0 0 0 1) in hcp Ru"], "definition": "A segregation energy is that of the cell with the guest at a site, less that with it at the reference, 11.8 Å from the fault's middle. A negative one means that the fault binds the guest.", "method": "r²SCAN, with plane waves and PAW, in a fixed periodic cell of 144 sites, in which the faults lie 26 Å apart and the guest 9.4 Å from its images. The learned potential PET-MAD, which knows no charge, relaxed 15 starts, with the guest or its neighbours pushed off each site. r²SCAN relaxed every atom, from each ideal site, keeping each start's symmetry. The plane waves faded out smoothly about a cutoff of 450 eV, with Gaussian smearing of 0.2 eV, and energies are taken to zero width. It was relaxed on 4×4×1 k-points, and its energy is on 7×7×2. The DFT code's search for lower electronic states ran on each final structure, on the coarser mesh, and included magnetic ones. PBEsol and RPBE repeated the main sites as single points on r²SCAN's structures, at 360 and 360 eV. The structures were scaled by 0.996 for PBEsol and 1.011 for RPBE, which brings the pure host to that functional's own volume. There is no spin–orbit coupling, and no vibration or temperature. Neighbours are listed out to 3.22 Å, or to 1.22 times the nearest one's distance if that is more.", "known_errors": "No segregation energy has been checked directly. The changes that they imply in an intrinsic fault's energy missed their check against four measured alloys of Cu and Ag, with 5 to 10% of solute: all fell, as measured, but the median error was 75% (8 mJ/m²), and the three of Cu fell too far. Wider or longer cells, or denser k-meshes, moved the energies of ten substitutional solutes in nonmagnetic elemental metals by 0.005 eV (5%) on average, and at most by 0.02. Larger cells weren't tried in compounds. A search with three times the starts and no symmetry changed one of 13 cases drawn at random, none of them an interstitial, by over 0.01 eV. That was Ni in TiN, by 0.06, which can leave its site in several directions. A metal's expansion is an estimate, corrected by the finer mesh's stress and a guessed stiffness, and can differ by 0.05 Å from its relaxed structure's.", "segregation_energy_on_the_site_nearest_the_fault's_middle_eV": {"r2SCAN": -0.162, "PBEsol": -0.148, "RPBE": -0.148}, "agreement": "The methods agree on the sign. They span 0.014, or 9% of their mean size.", "sites": [{"height_ang": -1.11, "segregation_energy_eV": {"r2SCAN": -0.162, "PBEsol": -0.148, "RPBE": -0.148}, "r2SCAN": {"without_the_guest": {"stacking": "cubic", "neighbours_ang": "3 Ru at 2.643, 6 Ru at 2.704, 3 Ru at 2.720", "bader_charge_e": -0.01}, "neighbours_ang": "1 Ru at 2.655, 2 Ru at 2.665, 4 Ru at 2.718, 4 Ru at 2.721, 1 Ru at 2.734", "move_off_the_site_ang": 0.02, "bader_charge_e": -0.23, "segregation_on_the_coarser_mesh_eV": -0.167}}, {"height_ang": -3.25, "segregation_energy_eV": {"r2SCAN": -0.002, "PBEsol": -0.003, "RPBE": -0.001}, "r2SCAN": {"without_the_guest": {"stacking": "hexagonal", "neighbours_ang": "3 Ru at 2.627, 3 Ru at 2.643, 6 Ru at 2.704", "bader_charge_e": 0.01}, "neighbours_ang": "3 Ru at 2.644, 1 Ru at 2.657, 2 Ru at 2.666, 6 Ru at 2.708", "move_off_the_site_ang": 0.0, "bader_charge_e": -0.22, "segregation_on_the_coarser_mesh_eV": 0.0}}, {"height_ang": -5.36, "segregation_energy_eV": {"r2SCAN": 0.023}, "r2SCAN": {"without_the_guest": {"stacking": "hexagonal", "neighbours_ang": "3 Ru at 2.627, 3 Ru at 2.648, 6 Ru at 2.704", "bader_charge_e": 0.0}, "neighbours_ang": "3 Ru at 2.640, 3 Ru at 2.656, 6 Ru at 2.711", "move_off_the_site_ang": 0.01, "bader_charge_e": -0.22, "segregation_on_the_coarser_mesh_eV": 0.021}}, {"height_ang": -9.63, "segregation_energy_eV": {"r2SCAN": -0.014}, "r2SCAN": {"without_the_guest": {"stacking": "hexagonal", "neighbours_ang": "6 Ru at 2.643, 6 Ru at 2.704", "bader_charge_e": 0.0}, "neighbours_ang": "6 Ru at 2.655, 6 Ru at 2.710", "move_off_the_site_ang": 0.0, "bader_charge_e": -0.23, "segregation_on_the_coarser_mesh_eV": -0.017}}, {"height_ang": -11.76, "role": "the reference", "stands_at_eV": 0.0, "r2SCAN": {"without_the_guest": {"stacking": "hexagonal", "neighbours_ang": "6 Ru at 2.641, 6 Ru at 2.704", "bader_charge_e": 0.0}, "neighbours_ang": "4 Ru at 2.651, 2 Ru at 2.653, 6 Ru at 2.711", "move_off_the_site_ang": 0.0, "bader_charge_e": -0.22}}], "change_in_the_fault's_energy_for_each_percent_of_those_sites_mJ_per_m2": {"about": "It's an estimate for dilute guests spread at random, with no segregation. One part sums the energies on the 6 atomic planes of Ru nearest the fault, and is uncertain by about 2.1, from the reference alone. The other is from the fault's own stress, as each per cent changes the lattice by +0.005%, taken as alike along all axes.", "r2SCAN": -7.0, "its_parts": {"from_the_sites": -7.1, "from_the_lattice": 0.2}}, "relaxation_volume_at_the_reference_from_the_cell's_pressure_r2SCAN_ang3": 0.2, "clean_fault_r2SCAN": {"energy_mJ_per_m2": 661, "expansion_along_the_normal_ang": 0.08, "volume_for_each_site_ang3": 13.54}, "perfect_crystal_r2SCAN": {"space_group": "P6_3/mmc (194)", "unstrained_cell_to_which_the_indices_refer": {"a_ang": 2.704, "b_ang": 2.704, "c_ang": 4.263, "alpha": 90.0, "beta": 90.0, "gamma": 120.0}, "bulk_modulus_at_fixed_shape_and_sites_GPa": 338}, "structures_r2SCAN": {"about": "The atoms are those nearest the guest, in Å from it, with z along the fault's normal.", "cell_ang": [[8.113, -4.684, 0.0], [0.0, 9.368, 0.0], [-1.352, -0.781, 25.654]], "at_a_height_of_-1.11_ang": ["Rh 0.000 0.000 0.000", "Ru -1.343 -0.776 -2.155", "Ru 0.011 1.569 -2.154", "Ru 1.364 -0.775 -2.154", "Ru 0.018 -1.560 2.223", "Ru -1.342 0.796 2.223", "Ru 1.356 2.357 -0.015", "Ru 2.720 -0.004 -0.015", "Ru 1.363 -2.355 -0.014", "Ru -1.358 2.358 -0.014", "Ru -1.365 -2.355 -0.015", "Ru -2.722 -0.004 -0.015", "Ru 1.379 0.796 2.223", "Ru 0.011 -3.113 -2.147", "Ru -2.690 1.566 -2.147", "Ru 2.712 1.566 -2.148", "Ru -2.682 -1.548 2.211", "Ru 2.721 -1.549 2.210", "Ru 0.019 3.131 2.210", "Ru 0.009 0.005 -4.263", "Ru -1.345 -0.776 4.346", "Ru 0.008 1.566 4.346", "Ru 1.360 -0.776 4.346", "Ru -1.342 3.910 -2.150", "Ru 2.715 -3.117 -2.150", "Ru 4.068 -0.774 -2.150", "Ru 1.364 3.910 -2.150", "Ru -1.333 -3.890 2.216", "Ru -4.035 0.790 2.216", "Ru 1.371 -3.890 2.216"], "at_the_reference": ["Rh 0.000 0.000 0.000", "Ru 1.351 0.780 -2.140", "Ru 1.354 0.782 2.142", "Ru -0.005 -1.567 -2.140", "Ru -1.359 0.779 -2.140", "Ru -0.001 -1.565 2.142", "Ru -1.355 0.782 2.142", "Ru -1.352 -2.349 0.001", "Ru -2.710 0.003 0.001", "Ru 1.358 2.346 0.001", "Ru 2.711 0.003 0.001", "Ru 1.353 -2.349 0.001", "Ru -1.358 2.346 0.001", "Ru 2.699 -1.563 -2.127", "Ru -0.004 3.119 -2.127", "Ru 2.703 -1.561 2.129", "Ru -0.001 3.121 2.129", "Ru -2.704 -1.561 2.128", "Ru -2.708 -1.563 -2.127", "Ru -0.003 -0.002 -4.260", "Ru 0.002 0.001 4.266", "Ru 2.701 3.122 -2.129", "Ru 4.054 0.778 -2.129", "Ru -1.353 -3.905 2.131", "Ru 1.352 -3.905 2.131", "Ru 1.348 -3.907 -2.129", "Ru -4.059 0.780 2.131", "Ru -2.706 3.124 2.131", "Ru -2.710 3.121 -2.129", "Ru -4.056 -2.342 0.001"]}, "run_times": ["r²SCAN relaxation of the perfect crystal, in the DFT code (2 atoms): 19 s on 8 vCPUs (AMD EPYC).", "r²SCAN relaxation of a fault, with single points of it and of the perfect crystal, in the DFT code (12 atoms): 246 s on 16 vCPUs (AMD EPYC).", "a search of a guest's sites and forms on the learned potential PET-MAD (144 atoms): 50 s on 16 vCPUs (Intel Xeon).", "r²SCAN runs of the wide cell without a guest, in the DFT code, 2 runs (144 atoms): 162 to 395 s each on 16 vCPUs (AMD EPYC).", "r²SCAN relaxation and single point of a guest at one site, in the DFT code, 5 runs (144 atoms): 1,906 to 2,326 s each on 16 vCPUs (AMD EPYC).", "PBEsol search for the perfect crystal's volume, in the DFT code (2 atoms): 7 s on 8 vCPUs (AMD EPYC).", "PBEsol single points on r²SCAN's structures, in the DFT code, 3 runs (144 atoms): 660 to 728 s each on 16 vCPUs (AMD EPYC).", "RPBE search for the perfect crystal's volume, in the DFT code (2 atoms): 9 s on 8 vCPUs (AMD EPYC).", "RPBE single points on r²SCAN's structures, in the DFT code, 3 runs (144 atoms): 847 to 899 s each on 16 vCPUs (AMD EPYC)."]}